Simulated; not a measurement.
{"property": "core-level binding energies and their shifts (XPS)", "surface": "bare Mo(110)", "species": "MoF6 (molybdenum hexafluoride), after a reaction on the surface. It is split into F4Mo (bonded to the surface's Mo) and 2 × F (bonded to the surface's Mo). Within the adsorbate 2 Mo–F bonds opened.", "structure_from": "r²SCAN+rVV10 in our DFT code relaxed it, after a search with a learned potential. That search was for the whole adsorbate and met this product on the way, so other products may lie lower, and the barrier to it wasn't calculated. In that functional it lies at -5.95 eV from the clean slab and the free adsorbate.", "series": ["Core levels of the products of the adsorption of compounds of Mo on bare Mo(110), changing the ligands", "Core levels of the products of the adsorption of the compounds MF6 on bare Mo(110), changing the central atom M", "Core levels of the products of the adsorption of MoF6 on the close-packed faces of bare metals, changing the metal", "Core levels of the products of the adsorption of MoF6 on the metals, nitrides and oxides that meet in selective deposition, changing the surface"], "slab": "The slab was cut from the bulk crystal, with 4 atomic layers. The lowest 2 are held at the bulk's places. Here its cell has 65 Mo and 6 F in all, on 1.12 nm², which makes 0.89 of the added species per nm².", "definition": "A binding energy is the energy that takes one electron out of that atom's core shell, with the other electrons relaxed and the nuclei held, as in the main line of an X-ray photoelectron spectrum (XPS). It counts from the Fermi level. For a shift from a gas, the clean face's work function is added. A shift is this line less the other, so that a positive one is a higher binding energy. Its initial-state part is the change in the depth of the shell's Kohn–Sham level without a hole, and its final-state part is the rest, which is negative where the hole is better screened. Satellites, multiplets and vibrations are left out.", "method": "Plane-wave PAW DFT in VASP 6.6.1, in r²SCAN, RPBE and PBEsol, all on that one structure, with a cutoff of 450 eV, real-space projectors, Gaussian smearing of 0.15 eV, a Γ-centred 3×3 mesh, and the Coulomb kernel cut off across the vacuum. The PAW files are Mo_sv and F. Each energy is the difference of two self-consistent total energies, with and without the hole (ΔSCF). The hole is spherical and has no spin, and the rest of the core is frozen. The runs have no spin. The electron goes to the Fermi level. Our own classical correction, for a charge and its mirror image with the calculated dipole, takes out the repulsion of the hole's periodic images. Charges are Bader's, from critic2, and count the hole's own. They're only a rough guide to a shift, since a hole makes its atom's basin swell, and the border between two atoms of one element moves easily. So a species' gain of Bader electrons overstates what the hole draws from the slab, most of all where its atom is bonded to the surface. A bond here is a distance within about 0.4 Å of the sum of two covalent radii.", "scale": "The calculation gives only differences, so each functional is made to match one measured line of each element, which no shift depends on: Mo 3d5/2 at 227.9 eV from the Fermi level in molybdenum (as given by the X-Ray Data Booklet); F 1s at 694.31 eV in HF gas (as given by Beach, 1985).", "known_errors": "Our lab check was on faces of metals, clean and with atoms or small molecules. r²SCAN missed 19 measured shifts of the substrate's own top atoms by 0.07 eV on average, or 20% of their mean size (RPBE by 0.06 eV and PBEsol by 0.06 eV), and by 0.1 at most, and had the right sign in 15 of the 15 of 0.2 eV or more. It missed 34 binding energies by 0.20 eV on average, or 0.05% (RPBE by 0.26 eV and PBEsol by 0.27 eV), and by 0.7 at most. In a change of those from one species or surface to another it missed by 0.29 eV, or 23% of the changes' mean size. That met our own marks. It had no case like this one, with such a species on this sort of substrate, so these values' errors may be larger. A transition metal's own line in a compound is less sure: r²SCAN missed 6 measured shifts of Ti, Cr, Fe and Co between gases by 0.45 eV on average, or 18% (HSE06 by 0.30 eV). On the molecules by which we chose the PAW files, r²SCAN's shifts differed on average from those of all-electron PySCF, whose whole core relaxes, by 0.17 eV for Mo (3%; 4 molecules; 0.04 eV in the final-state part alone) and 0.03 eV for F (3%; 8 molecules; 0.01 eV in the final-state part alone). In tests on Al, Cu or Ru, a line moved by 0.02 eV on average and 0.07 at most with the holes twice as far apart, at the same coverage (6 holes, in PBEsol); by 0.01 eV on average and 0.02 at most with a finer k-mesh (6 holes, in PBEsol); by 0.04 eV on average and 0.14 at most with a cutoff of 600 eV and exact projectors (6 holes, in r²SCAN). At the top of a tall species the holes' distance moved one by 0.11 eV. No thicker slab of a metal was tested. No shift of a surface species from a free molecule was checked against measurements, and such a one also has the error of the face's vacuum level. The lines are for this coverage, and include the field of the species in the other cells. In three PBEsol tests outside metals, a quarter of the coverage moved a line by 0.14 to 0.37 eV, or 14 to 27% of the species' change to the vacuum level. A line also depends on its structure: bonds 0.02 Å shorter moved one molecule's Hf 4f by 0.22 eV.", "substrate": {"about": "Its own lines are of a hole in a supercell of 64 atoms of the bulk crystal, at the slab's calculated lattice. The scales' crystals have lattices of their own, so even a pure metal's line can differ a little from the one that sets its scale.", "binding_energy_eV": {"Mo 3d5/2": {"r²SCAN": 227.9, "RPBE": 227.9, "PBEsol": 227.9}}, "clean_face's_work_function_eV": {"r²SCAN": 4.63, "RPBE": 4.45, "PBEsol": 4.74}, "work_function_with_the_species_in_r²SCAN_eV": 4.93}, "lines": [{"line": "Mo 3d5/2", "atom": "Mo1", "which_is": "Mo in F4Mo, bonded to 4 F, and to Mo of the surface", "atoms_like_it_with_itself": 1, "bond_lengths_ang": {"F": [1.87, 2.01, 2.01, 2.01], "surface Mo": [2.46]}, "height_over_the_clean_face's_outermost_heavy_atom_ang": 2.1, "binding_energy_eV": {"r²SCAN": 228.96, "RPBE": 228.88, "PBEsol": 228.9}, "shifts": [{"from": "the substrate's own line", "eV": {"r²SCAN": 1.06, "RPBE": 0.98, "PBEsol": 1.0}, "initial-state_part_in_r²SCAN_eV": 1.55, "final-state_part_in_r²SCAN_eV": -0.49}, {"from": "free MoF6's Mo bonded to 6 F", "eV": {"r²SCAN": -10.08, "RPBE": -9.6, "PBEsol": -9.27}, "initial-state_part_in_r²SCAN_eV": -5.34, "final-state_part_in_r²SCAN_eV": -4.74}], "in_r²SCAN": {"bader_charge_without_and_with_the_hole_e": [1.49, 1.13], "species'_gain_of_bader_electrons_with_the_hole": 1.27, "correction_for_the_hole's_images_already_included_eV": 0.0}}, {"line": "F 1s", "atom": "F2", "which_is": "F, bonded to 3 Mo of the surface", "atoms_like_it_with_itself": 2, "bond_lengths_ang": {"surface Mo": [2.13, 2.28, 2.29]}, "height_over_the_clean_face's_outermost_heavy_atom_ang": 1.5, "binding_energy_eV": {"r²SCAN": 684.65, "RPBE": 684.6, "PBEsol": 684.73}, "shifts": [{"from": "free MoF6's F bonded to Mo", "eV": {"r²SCAN": -3.86, "RPBE": -3.83, "PBEsol": -3.63}, "initial-state_part_in_r²SCAN_eV": -0.95, "final-state_part_in_r²SCAN_eV": -2.91}], "in_r²SCAN": {"bader_charge_without_and_with_the_hole_e": [-0.75, -0.08], "species'_gain_of_bader_electrons_with_the_hole": 0.37, "correction_for_the_hole's_images_already_included_eV": 0.0}}, {"line": "F 1s", "atom": "F3", "which_is": "F in F4Mo, bonded to Mo, and to Mo of the surface", "atoms_like_it_with_itself": 3, "bond_lengths_ang": {"Mo": [2.01], "surface Mo": [2.18]}, "height_over_the_clean_face's_outermost_heavy_atom_ang": 2.3, "binding_energy_eV": {"r²SCAN": 684.45, "RPBE": 684.42, "PBEsol": 684.53}, "shifts": [{"from": "free MoF6's F bonded to Mo", "eV": {"r²SCAN": -4.06, "RPBE": -4.02, "PBEsol": -3.82}, "initial-state_part_in_r²SCAN_eV": -1.35, "final-state_part_in_r²SCAN_eV": -2.71}], "in_r²SCAN": {"bader_charge_without_and_with_the_hole_e": [-0.7, -0.04], "species'_gain_of_bader_electrons_with_the_hole": 0.65, "range_of_the_like_atoms'_initial-state_shifts_from_this_one_eV": [-0.01, 0.32], "correction_for_the_hole's_images_already_included_eV": -0.01}}, {"line": "F 1s", "atom": "F4", "which_is": "F in F4Mo, bonded to Mo", "atoms_like_it_with_itself": 1, "bond_lengths_ang": {"Mo": [1.87]}, "height_over_the_clean_face's_outermost_heavy_atom_ang": 3.1, "binding_energy_eV": {"r²SCAN": 683.84, "RPBE": 683.86, "PBEsol": 683.91}, "shifts": [{"from": "free MoF6's F bonded to Mo", "eV": {"r²SCAN": -4.67, "RPBE": -4.58, "PBEsol": -4.44}, "initial-state_part_in_r²SCAN_eV": -1.88, "final-state_part_in_r²SCAN_eV": -2.79}], "in_r²SCAN": {"bader_charge_without_and_with_the_hole_e": [-0.62, 0.0], "species'_gain_of_bader_electrons_with_the_hole": 0.78, "correction_for_the_hole's_images_already_included_eV": -0.03}}, {"line": "Mo 3d5/2", "atom": "Mo5", "which_is": "surface Mo bonded to 10 Mo, and to F of the species", "atoms_like_it_with_itself": 9, "bond_lengths_ang": {"Mo": "2.63 to 3.17", "species F": [2.28]}, "height_over_the_clean_face's_outermost_heavy_atom_ang": 0.0, "binding_energy_eV": {"r²SCAN": 227.78, "RPBE": 227.77, "PBEsol": 227.78}, "shifts": [{"from": "the substrate's own line", "eV": {"r²SCAN": -0.11, "RPBE": -0.13, "PBEsol": -0.11}, "initial-state_part_in_r²SCAN_eV": 0.07, "final-state_part_in_r²SCAN_eV": -0.18}], "in_r²SCAN": {"bader_charge_without_and_with_the_hole_e": [0.15, -0.26], "range_of_the_like_atoms'_initial-state_shifts_from_this_one_eV": [-0.07, 0.24], "correction_for_the_hole's_images_already_included_eV": 0.0}}, {"line": "Mo 3d5/2", "atom": "Mo6", "which_is": "surface Mo bonded to 10 Mo, and to Mo of the species", "atoms_like_it_with_itself": 1, "bond_lengths_ang": {"Mo": "2.63 to 3.22", "species Mo": [2.46]}, "height_over_the_clean_face's_outermost_heavy_atom_ang": 0.0, "binding_energy_eV": {"r²SCAN": 227.59, "RPBE": 227.58, "PBEsol": 227.57}, "shifts": [{"from": "the substrate's own line", "eV": {"r²SCAN": -0.31, "RPBE": -0.32, "PBEsol": -0.32}, "initial-state_part_in_r²SCAN_eV": -0.32, "final-state_part_in_r²SCAN_eV": 0.01}], "in_r²SCAN": {"bader_charge_without_and_with_the_hole_e": [0.06, -0.42], "correction_for_the_hole's_images_already_included_eV": 0.0}}], "agreement_of_the_functionals": {"shifts_whose_sign_they_agree_on": 7, "shifts_whose_sign_they_disagree_on": 0, "their_mean_span": "0.23 eV, or 7% of the shifts' mean size"}, "clean_face's_top_atoms'_binding_energies_in_r²SCAN_eV": ["Mo bonded to 10 Mo, 0.0 Å deep: 227.71", "Mo bonded to 14 Mo, 2.1 Å deep: 228.03"], "structure": {"about": "In Å, with z along the outward normal. The atoms with lines are numbered, and the rest of the species and the slab's nearest atoms follow.", "cell_ang": [[10.891, 0.0, 0.0], [-3.63, 10.268, 0.0], [0.0, 0.0, 20.0]], "atoms": ["Mo1 0.00 0.00 0.00", "F2 -1.30 -4.41 -0.64", "F3 -1.50 1.33 0.17", "F4 -0.88 -1.30 1.01", "Mo5 0.27 -3.60 -2.09", "Mo6 -0.67 -1.00 -2.15", "F 1.78 -0.92 0.19", "F -4.53 -0.11 -0.64", "F 1.15 1.65 0.04", "Mo 1.20 1.62 -2.06", "Mo -3.33 -1.08 -2.10", "Mo -2.56 -3.50 -2.10", "Mo 2.11 -1.02 -1.95", "Mo -1.58 1.59 -2.00", "Mo -4.35 1.63 -2.06", "Mo -1.51 -6.19 -2.06", "Mo -6.17 -0.97 -2.08", "Mo -0.66 -4.85 -4.22", "Mo 0.25 0.30 -4.25", "Mo 2.93 -3.56 -2.11", "Mo 1.16 -2.28 -4.24", "Mo -1.59 -2.32 -4.29", "Mo 1.23 -6.19 -2.11", "Mo -2.49 0.29 -4.22", "Mo 2.06 -4.85 -4.24", "Mo 3.84 1.63 -2.12", "Mo 3.86 -6.09 -2.11"]}, "run_times": ["the ground state of a slab in VASP, in PBEsol and then RPBE and then r²SCAN (71 atoms): 4,218 s on 16 vCPUs (AMD EPYC).", "a core hole of a slab in VASP, in PBEsol and then RPBE and then r²SCAN, 6 runs (71 atoms): 2,405 to 3,817 s each on 16 vCPUs (AMD EPYC, Intel Xeon)."]}